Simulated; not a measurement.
{"formula": "SnSb2Se5", "space_group": "P1", "property": "large polarons", "method": {"name": "r²SCAN+rVV10, by Fröhlich's model and Feynman's solution of it, from the band masses, the Born charges and the vibrations at Γ, with the response to a field in r²SCAN", "program": "dft", "known_error": "In our tests on six simple semiconductors and halides, the electrons' coupling lay within 20% of the value that follows from measurements in five (listed by Devreese, arXiv:cond-mat/0004497) and was half of it in CuCl (whose measured phonon we took from memory), and holes, edges of d or f bands and compounds of Pb, Bi or Po weren't tested."}, "notes": ["Spin–orbit coupling is left out. Where an edge is made of the levels of Sn or Sb or Se, other than s levels, it can change that carrier's mass severalfold, and the other values change with the mass.", "Masses are in electron masses, at the polar phonons' energy from each band edge, and α is the Fröhlich coupling. The model leaves out short-range forces, which can trap a carrier whatever its α.", "Here k is in the reciprocal vectors of the cell that is given.", "The remaining notes are on the crystal's structure and ground state.", "The gap in r²SCAN+rVV10 is typically 20 to 30% too narrow, by our tests."], "values": {"electron_frohlich_coupling": 1.24, "electron_polaron_binding_meV": 22, "electron_polaron_mass_m_e": 0.91, "hole_frohlich_coupling": 1.81, "hole_polaron_binding_meV": 32, "hole_polaron_mass_m_e": 1.9, "mean_longitudinal_polar_phonon_meV": 17}, "structure": {"cell": {"a": 6.834, "b": 6.534, "c": 7.131, "alpha": 118.77, "beta": 90.09, "gamma": 105.48}, "sites": [["Sn", "1a", 0, 0, 0], ["Sb", "1a", 0.1141, 0.8046, 0.3831], ["Sb", "1a", 0.4956, 0.9847, 0.8125], ["Se", "1a", 0.3415, 0.2327, 0.6982], ["Se", "1a", 0.3703, 0.1663, 0.1869], ["Se", "1a", 0.8129, 0.9282, 0.2848], ["Se", "1a", 0.8602, 0.2983, 0.9513], ["Se", "1a", 0.9429, 0.621, 0.6249]], "relaxed_in": "r²SCAN+rVV10", "starting_structure": "a calculated one from the Alexandria database"}, "ground_state": {"method": "r²SCAN+rVV10", "program": "dft", "energy_above_hull_meV_per_atom": 107, "magnetic_order": "none"}, "notes_on_the_results": {"notes": ["ε∞ is 6.94 and ε₀ is 10.8, and 1/ε∞ − 1/ε₀, as a mean over directions, is 0.0495. The longitudinal polar modes that screen most lie between 7 and 30 meV. One mean stands for them only roughly.", "Electrons, at a point near k = (0.43, −0.65, 0.27): the conductivity mass is 0.72, and α uses ⟨√m⟩² = 0.73. Summed over the polar modes, α is 1.24, and with a mean phonon of 17 meV the length √(ħ/2mω) is 17.3 Å. The polaron is bound by 21.9 meV, and its mass is 0.91.", "Holes, at Γ: the conductivity mass is 1.1, and α uses ⟨√m⟩² = 1.6. Summed over the polar modes, α is 1.81, and with a mean phonon of 17 meV the length √(ħ/2mω) is 11.7 Å. The polaron is bound by 32.0 meV, and its mass is 1.9. With the band's anisotropy, the coupling is taken to add to the polaron's mass as α = 2.69 would in a round band. By direction and band, the masses run from about 0.47 to 10 or more, so one mass stands for them only roughly."]}, "run_times": {"this_property": ["r²SCAN+rVV10 finite-difference Γ-point phonons with their ground state (8 atoms, 4×4×4 k-mesh): 3.9 min on 16 vCPUs (Intel Xeon).", "r²SCAN DFPT permittivity and Born charges with their ground state (8 atoms, 4×4×4 k-mesh, 6×6×6 k-mesh for the density and further k-points of its own for the field's response): 3.7 min on 16 vCPUs (Intel Xeon).", "r²SCAN+rVV10 single point with band energies, 2 runs (8 atoms, 48 k-points): 25 s (bands at 189 k-points) and 41 s (bands at 393 k-points) on 16 vCPUs (Intel Xeon).", "r²SCAN+rVV10 single point with band energies, 3 runs (8 atoms, 48 k-points): from 15 s (bands at 1 k-point) to 26 s (bands at 15 k-points) on 4 vCPUs (Intel Xeon), summing to 61 s.", "Together these used 2.4 vCPU-hours."]}}